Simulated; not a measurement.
{"formula": "K5O2Br", "space_group": "Cmcm", "property": "relaxed structure and formation energy", "method": {"name": "r²SCAN+rVV10", "program": "dft"}, "notes": ["The hull is built from a list of measured and predicted phases of these elements, in the same method. Most of those were relaxed by a learned potential and then loosely by DFT, which in a few left the potential's cell as it was.", "A label such as K1 counts that element's sites, in the structure's order.", "The formation energy is relative to bcc K, O₂ molecules and solid Br₂.", "Our list of phases has no other structure of this formula, so none was compared.", "The gap in r²SCAN+rVV10 is typically 20 to 30% too narrow, by our tests."], "structure": {"cell": {"a": 5.228, "b": 13.413, "c": 13.177}, "sites": [["K", "4c", 0, 0.1845, 0.25], ["K", "8f", 0, 0.0414, 0.6096], ["K", "8f", 0, 0.3239, 0.5184], ["O", "8f", 0, 0.1413, 0.0564], ["Br", "4c", 0, 0.4288, 0.25]], "relaxed_in": "r²SCAN+rVV10", "before_relaxation": {"source": "a calculated one from the Alexandria database", "space_group": "Cmcm", "cell": {"a": 5.277, "b": 13.995, "c": 13.432}, "sites": [["K", "4c", 0, 0.1841, 0.25], ["K", "8f", 0, 0.0396, 0.6085], ["K", "8f", 0, 0.3203, 0.52], ["O", "8f", 0, 0.1399, 0.0567], ["Br", "4c", 0, 0.4192, 0.25]]}}, "values": {"formation_energy_eV_per_atom": -1.34, "energy_above_hull_meV_per_atom": 69, "cohesive_energy_eV_per_atom": 2.81, "band_gap_eV": 1.1, "gap_is_direct": false, "least_direct_gap_eV": 1.13, "density_g_per_cm3": 2.21, "volume_Å3_per_atom": 28.88, "magnetic_order": "none", "dimensions_of_bonding": 3, "is_polar": false, "nearest_neighbours_Å": {"K–O": 2.55, "K–Br": 3.23}, "neighbours": {"K1": "2 O at 2.62 Å (154° apart) and 1 Br at 3.28 Å [KO₂Br, flat, with angles of 103 and 154°]", "K2": "2 O at 2.55 and 2.57 Å (106° apart), 1 K at 3.09 Å and 2 Br at 3.23 Å [KO₂Br₂ tetrahedron, angles 106 to 115°]", "K3": "3 O (1 at 2.64 and 2 at 2.70 Å), 4 K (2 at 3.32 and 2 at 3.60 Å) and 1 Br at 3.81 Å [1 more Br at 4.51 Å]", "O": "6 K at 2.55 to 2.70 Å", "Br": "7 K (4 at 3.23, 1 at 3.28 and 2 at 3.81 Å)"}, "lowest_mixture_of_other_formulas": [{"formula": "K2O", "space_group": "Fm-3m", "share_of_atoms": 0.656, "formation_energy_eV_per_atom": -1.214, "structure_is_from": "the Materials Project"}, {"formula": "K6OBr4", "space_group": "R-3c", "share_of_atoms": 0.344, "formation_energy_eV_per_atom": -1.779, "structure_is_by_analogy": true}], "energy_above_that_mixture_meV_per_atom": 69}, "notes_on_the_results": {"notes": ["DFT reaches this structure both by itself and after a learned potential has taken the relaxation's first steps. No distortion of lower symmetry was looked for, except any that an order of spins or orbitals brings, so the crystal may be unstable against one.", "The relaxed crystal is itself among the listed phases, one from Alexandria.", "No moments survive from a start with parallel spins.", "The band gap is indirect, from a point near k = (0.26, 0, 0) to Γ. The least direct gap lies at Γ. Here k is in the reciprocal axes of the conventional cell."], "on_the_method": {"known_error": "On compounds with a large volume per atom in our tests, it missed measured formation enthalpies by 0.06 eV per atom and volumes by 1.7% on average. Its competing phases and elements may have used any of our builds. Put on one zero, their energies agreed within 0.13 meV per atom in nine of ten, but about one magnetic run in fifty ended in another state."}}, "run_times": {"relaxation_and_ground_state": ["The learned potential PET-MAD, first guess at the structure, which DFT may not use (16 atoms): 13 s on 4 vCPUs (AMD EPYC).", "r²SCAN+rVV10 single point, 3 runs (16 atoms): from 31 s (24 k-points, spin-polarised) to 37 s (80 k-points) on 4 vCPUs (Intel Xeon), summing to 1.8 min.", "r²SCAN+rVV10 relaxation (16 atoms, 24 k-points, 6 steps): 21 s on 16 vCPUs (Intel Xeon).", "r²SCAN+rVV10 relaxation (16 atoms, 12 k-points, 5 steps): 25 s on 4 vCPUs (Intel Xeon).", "r²SCAN+rVV10 single point with band energies, 2 runs (16 atoms, 24 k-points): 9 s (bands at 23 k-points) and 12 s (bands at 45 k-points) on 16 vCPUs (Intel Xeon).", "Together these used 21 vCPU-minutes."]}}